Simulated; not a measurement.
{"formula": "TiSiTe6", "space_group": "C2/m", "property": "refractive index and optical absorption", "method": {"name": "r²SCAN+rVV10 by independent particles, moved to HSE06's gap, without excitons, local fields, phonons or spin–orbit coupling", "program": "dft", "known_error": "In our tests on 54 crystals with direct gaps over 1.2 eV, it missed the refractive index measured below the gap by 3% on average, while Abbe numbers were about a quarter too high, and absorption near the edge was often only half the measured."}, "notes": ["Local fields would lower the index and the absorption most for light polarised perpendicular to its chains. If p, d or f levels of Te form a band edge, spin–orbit coupling mixes them, which can brighten a weak or forbidden transition, though not one that parity forbids, and can shrink the spread between polarisations.", "Coordinates of k are in the reciprocal axes of the conventional cell."], "caution": "Some of these results are doubtful; see the notes after them.", "structure": {"cell": {"a": 14.241, "b": 3.902, "c": 17.436, "beta": 104.53}, "sites": [["Ti", "4i", 0.2327, 0, 0.2626], ["Si", "4i", 0.222, 0, 0.4077], ["Te", "4i", 0.0863, 0, 0.1183], ["Te", "4i", 0.1317, 0, 0.6505], ["Te", "4i", 0.1859, 0, 0.8187], ["Te", "4i", 0.3461, 0, 0.98], ["Te", "4i", 0.3696, 0, 0.5359], ["Te", "4i", 0.4182, 0, 0.7425]], "relaxed_in": "r²SCAN+rVV10", "starting_structure": "a guess, made by putting other elements into another crystal's structure, and relaxing or resizing it with learned potentials"}, "values": {"refractive_index_at_long_wavelengths": 4.86, "electronic_permittivity": 23.7, "refractive_index_at_589_nm": 3.76, "refractive_index_at_589_nm_by_polarisation": {"along b": 3.26, "at 12° from c": 4.29, "at 26° from a": 4.02}, "birefringence_at_long_wavelengths": 2.229, "birefringence_at_589_nm": 1.035, "abbe_number": null, "onset_of_direct_absorption_at_1_per_μm_eV": 0.76, "onset_above_band_gap_eV": 0.2, "onset_of_direct_absorption_at_10_per_μm_eV": 0.97, "direct_absorption_at_589_nm_per_μm": 56, "efficiency_of_an_ideal_solar_cell_0.5_μm_thick_by_direct_absorption_percent": 15.3}, "ground_state": {"method": "r²SCAN+rVV10", "program": "dft", "energy_above_hull_meV_per_atom": 28, "magnetic_order": "none"}, "notes_on_the_results": {"notes": ["Every transition is moved up by 0.18 eV, which makes the least direct gap 0.72 eV, as in HSE06. The band gap in HSE06 is 0.56 eV, and without phonons nothing is absorbed between the two.", "The transition across r²SCAN+rVV10's least direct gap, at the zone-boundary point k = (0, 0, 0.5), is weak: its Kane energy 2|p|²/m is 0.08 eV, as a mean over polarisations. The first transition at that point whose mean Kane energy is 1 eV or more lies 0.18 eV higher.", "Some polarisation reaches 1 per μm at 0.73 eV, and at 1.05 eV all of them do, a spread of 0.32 eV. The first polarisation lies along c and the last nearly perpendicular to the bc plane, 85° apart.", "Up to 8 eV, the mean ε₂, smoothed by 0.1 eV, has a peak of 25 at 1.5 eV.", "Light of 589 nm lies above the direct gap, so the index there is the real part of a complex one, which we haven't tested and which can change fast with the wavelength. The mean index doesn't rise from 656 nm to 486, where it is 4.36 and 3.27, so it has no Abbe number.", "Sunlight (AM1.5G) offers 64.2 mA/cm² above the band gap of 0.56 eV, of which a film 500 nm thick on a mirror, with no reflection at its front, absorbs 56.6 by direct transitions. With only the radiative loss of a perfect absorber with that gap, a film's efficiency would be 15.3%.", "Spin–orbit coupling, which is left out, narrows the least direct gap by 0.15 eV, and may move the onsets by as much.", "The onsets share the error of HSE06's gap. In our tests on 27 semiconductors to which it gave under 1 eV, HSE06 missed the measured gap by 0.2 eV on average.", "The remaining notes are on the crystal's structure and ground state.", "In r²SCAN+rVV10, a gap as narrow as this crystal's is often half the real one, or less."]}, "run_times": {"this_property": ["HSE06 single point with band energies (16 atoms, 40 k-points, bands at 8 k-points): 43 s on 32 vCPUs (AMD EPYC).", "HSE06 single point (16 atoms, 40 k-points): 32 s on 32 vCPUs (AMD EPYC).", "r²SCAN+rVV10 single point with independent-particle optics (16 atoms, 80 k-points, 40-point k-mesh for the optics, 205 bands, k·p interpolation between the k-points): 40 s on 16 vCPUs (AMD EPYC).", "r²SCAN+rVV10 single point with independent-particle optics (16 atoms, 80 k-points, 1 k-point for the optics, 36 empty bands): 27 s on 16 vCPUs (AMD EPYC).", "Together these used 58 vCPU-minutes."]}}